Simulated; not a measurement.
{"formula": "BaLa2S4", "space_group": "I-42d", "property": "phonon spectrum", "method": {"name": "harmonic phonons by finite displacements in r²SCAN+rVV10", "program": "The DFT code for the forces and phonopy 4.13 for the interpolation, with our own scripts for the force constants and sums", "known_error": "In our tests of r²SCAN on insulators without moments, the highest optical frequency at Γ, without any longitudinal shift, was typically 1.3% from the measured one (91 crystals) and the entropy at 298 K 1.2% (62), with nine in ten within about 6 and 4%, but one soft polar mode was 30% too low."}, "notes": ["The force constants are from frozen waves at 4 distinct wavevectors, on a superlattice that is at least 15 Å across.", "The LO–TO splitting is from Born charges and ε∞ found by perturbation theory with r²SCAN.", "The optical frequencies at Γ are without the shift of the longitudinal modes.", "The sums over the modes are given whether or not the crystal survives to each temperature, and leave out anharmonicity and thermal expansion.", "An instability between the calculated wavevectors could be missed, as could a weak one to a uniform strain.", "The Debye temperature is that of a Debye spectrum with the same mean frequency, and can lie far from the usual one, which rests on the sound waves.", "The dispersion's lines are in the reciprocal axes of the conventional cell, and run from Γ up to the wave that doubles the primitive cell. A point with * is interpolated, which is least sure for the lowest branches, and can make a real mode imaginary. At ζ = 0 the longitudinal modes have their shift for that direction.", "Wavevectors q are in the reciprocal axes of the conventional cell.", "The remaining notes are on the crystal's structure and ground state.", "The gap in r²SCAN+rVV10 is typically 20 to 30% too narrow, by our tests."], "structure": {"cell": {"a": 8.939, "c": 8.878}, "sites": [["Ba", "4a", 0, 0, 0], ["La", "8d", 0.3734, 0.25, 0.125], ["S", "16e", 0.0774, 0.1692, 0.3119]], "relaxed_in": "r²SCAN+rVV10", "starting_structure": "a calculated one from the Materials Project"}, "values": {"has_imaginary_modes": false, "highest_frequency_cm-1": 304, "optical_frequencies_at_gamma_cm-1": [77, 78, 78, 82, 89, 95, 96, 96, 114, 123, 123, 128, 128, 129, 131, 149, 151, 151, 172, 175, 175, 178, 187, 187, 195, 200, 211, 211, 220, 223, 223, 227, 239, 251, 262, 267, 271, 271, 282], "highest_longitudinal_frequency_at_gamma_cm-1": 304, "frequencies_at_zone_boundary_cm-1": {"q = (1/2, 0, 1/2)": [56, 56, 67, 69, 77, 84, 85, 88, 95, 96, 97, 100, 112, 118, 120, 120, 136, 137, 149, 156, 171, 172, 178, 182, 184, 186, 194, 198, 203, 210, 227, 230, 232, 234, 237, 247, 252, 253, 270, 271, 282, 285], "q = (1/2, 1/2, 0)": [58, 58, 66, 66, 80, 80, 89, 89, 95, 95, 103, 103, 107, 107, 120, 120, 137, 137, 160, 160, 174, 174, 180, 180, 188, 188, 197, 197, 203, 203, 224, 224, 230, 230, 244, 244, 259, 259, 268, 268, 278, 278], "q = (0, 0, 1)": [67, 67, 71, 71, 73, 73, 81, 81, 81, 81, 104, 104, 123, 123, 127, 127, 134, 134, 145, 145, 171, 171, 182, 182, 191, 191, 194, 194, 203, 203, 220, 220, 231, 231, 240, 240, 261, 261, 273, 273, 274, 274]}, "dispersion_cm-1": {"(ζ, 0, 0)": {"ζ = 0": [0, 0, 0, 77, 78, 79, 82, 89, 95, 96, 97, 114, 123, 123, 128, 129, 131, 131, 149, 151, 169, 172, 175, 178, 180, 187, 195, 200, 210, 211, 220, 221, 223, 227, 239, 251, 262, 267, 267, 271, 282, 282], "ζ = 1/2*": [40, 45, 71, 73, 79, 82, 84, 88, 90, 92, 93, 107, 110, 114, 123, 134, 134, 135, 150, 156, 172, 176, 179, 182, 186, 187, 190, 200, 205, 208, 215, 228, 229, 233, 241, 243, 260, 260, 264, 270, 277, 285], "ζ = 1": [67, 67, 71, 71, 73, 73, 81, 81, 81, 81, 104, 104, 123, 123, 127, 127, 134, 134, 145, 145, 171, 171, 182, 182, 191, 191, 194, 194, 203, 203, 220, 220, 231, 231, 240, 240, 261, 261, 273, 273, 274, 274]}, "(ζ, ζ, 0)": {"ζ = 0": [0, 0, 0, 77, 78, 79, 82, 89, 95, 96, 97, 114, 123, 123, 128, 129, 131, 131, 149, 151, 169, 172, 175, 178, 180, 187, 195, 200, 210, 211, 220, 221, 223, 227, 239, 251, 262, 267, 267, 271, 282, 282], "ζ = 1/4*": [32, 36, 59, 74, 76, 79, 83, 87, 92, 96, 98, 107, 114, 116, 127, 127, 134, 137, 155, 156, 171, 175, 176, 179, 184, 188, 192, 200, 207, 209, 217, 222, 231, 237, 238, 240, 260, 264, 269, 272, 279, 280], "ζ = 1/2": [58, 58, 66, 66, 80, 80, 89, 89, 95, 95, 103, 103, 107, 107, 120, 120, 137, 137, 160, 160, 174, 174, 180, 180, 188, 188, 197, 197, 203, 203, 224, 224, 230, 230, 244, 244, 259, 259, 268, 268, 278, 278]}, "(0, 0, ζ)": {"ζ = 0": [0, 0, 0, 77, 78, 78, 83, 89, 95, 96, 96, 114, 123, 123, 128, 128, 131, 136, 150, 151, 151, 172, 175, 175, 178, 187, 187, 200, 211, 211, 220, 222, 223, 223, 239, 251, 262, 267, 271, 271, 282, 304], "ζ = 1/2*": [44, 44, 66, 76, 76, 81, 89, 91, 93, 93, 94, 104, 104, 114, 126, 134, 134, 139, 148, 148, 159, 175, 177, 177, 188, 190, 190, 190, 207, 207, 228, 229, 229, 235, 238, 244, 250, 260, 268, 268, 285, 293], "ζ = 1": [67, 67, 71, 71, 73, 73, 81, 81, 81, 81, 104, 104, 123, 123, 127, 127, 134, 134, 145, 145, 171, 171, 182, 182, 191, 191, 194, 194, 203, 203, 220, 220, 231, 231, 240, 240, 261, 261, 273, 273, 274, 274]}}, "density_of_states": {"bin_width_cm-1": 20, "percent_of_modes": [0, 1, 3, 9, 13, 8, 9, 5, 7, 12, 6, 10, 7, 8, 3, 0]}, "mean_frequency_cm-1": 164, "mean_frequency_by_element_cm-1": {"Ba": 106, "La": 106, "S": 208}, "debye_temperature_of_the_mean_frequency_K": 315, "widest_gap_cm-1": 6, "branch_groups": [{"branches": 18, "range_cm-1": [0, 139], "kinetic_energy_percent": {"La": 59, "Ba": 30, "S": 11}}, {"branches": 24, "range_cm-1": [145, 304], "kinetic_energy_percent": {"S": 91}}], "zero_point_energy_meV_per_atom": 30.6, "vibrational_free_energy_meV_per_atom": {"50 K": 30, "100 K": 26, "200 K": 7, "298 K": -24, "600 K": -160, "1000 K": -400}, "vibrational_entropy_J_per_K_mol_atoms": {"50 K": 3.6, "100 K": 11.7, "200 K": 25.0, "298 K": 34.1, "600 K": 51.0, "1000 K": 63.6}, "isochoric_heat_capacity_J_per_K_mol_atoms": {"50 K": 7.4, "100 K": 15.9, "200 K": 21.9, "298 K": 23.5, "600 K": 24.6, "1000 K": 24.8}, "isochoric_specific_heat_at_298_K_J_per_g_K": 0.303, "mean_on_site_force_constant_N_per_m": {"Ba": 106, "La": 107, "S": 87}, "rms_displacement_along_one_axis_at_298_K_Å": {"Ba": 0.087, "La": 0.088, "S": 0.094}, "rms_displacement_along_one_axis_at_0_K_Å": {"Ba": 0.036, "La": 0.037, "S": 0.053}, "rms_displacement_by_axis_at_298_K_Å": {"Ba": {"c": 0.087, "perpendicular to c": 0.087}, "La": {"c": 0.082, "perpendicular to c": 0.09}, "S": {"c": 0.091, "perpendicular to c": 0.095}}}, "ground_state": {"method": "r²SCAN+rVV10", "program": "dft", "energy_above_hull_meV_per_atom": 0, "magnetic_order": "none"}, "notes_on_the_results": {"notes": ["The zone's boundary is listed only where a wave doubles the cell. The softest mode there has 69% of its kinetic energy on La, 17% on S and 14% on Ba, and moves the atoms mostly perpendicular to c. La moves furthest."]}, "run_times": {"this_property": ["r²SCAN+rVV10 single point (14 atoms, 4×4×4 k-mesh): 19 s on 4 vCPUs (AMD EPYC).", "r²SCAN+rVV10 single point, 50 runs: from 7 s (14 atoms, 4×4×4 k-mesh) to 35 s (28 atoms, 32 k-points) on 16 vCPUs, summing to 15 min.", "r²SCAN DFPT permittivity and Born charges with their ground state (14 atoms, 45 k-points, further k-points of its own for the field's response): 20 s on 16 vCPUs (Intel Xeon).", "phonopy, phonon spectrum and thermal properties from given force constants (14 atoms): 3 s on 4 vCPUs (AMD EPYC).", "phonopy, phonon density of states from given force constants (14 atoms): 1 s on 4 vCPUs (AMD EPYC).", "phonopy, phonon dispersion from given force constants (14 atoms): 2 s on 4 vCPUs (AMD EPYC).", "Together these used 4.1 vCPU-hours."]}}